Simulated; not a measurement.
{"what": "The passage of one Y atom through graphene with a divacancy whose 4 rim atoms are replaced by N.", "series": ["Metals through graphene with a divacancy whose 4 rim atoms are replaced by N (the metal changes)", "Y through openings in graphene (the opening changes)"], "method": "Plane-wave PAW DFT in our DFT code, with a smooth cutoff about 510 eV, Gaussian smearing of 0.05 eV, a dipole correction and a search for lower electronic states at each minimum and top. Structures, and every value that names no other method, are from r²SCAN+rVV10 on a shifted 2×2 k-mesh, at its own lattice constant. The values of HSE06+rVV10, rev-vdW-DF2, RPBE are single points at those structures, and not their own minima or saddles. HSE06's rVV10 has our DFT code's own fitted damping. RPBE has no dispersion. VASP 6.6.1 repeated r²SCAN+rVV10's single points with its own PAW datasets, at 600 eV. Each value under energies includes the change that r²SCAN+rVV10 gave on a shifted 4×4 k-mesh. The periodic cell is neutral, with one guest, and the sheet free-standing, with no substrate, metal film or field. Energies are static, with no zero-point or thermal terms, and with collinear spin and no spin–orbit coupling.", "search": "The learned potential PET-MAD-S 1.6 proposed the structures: it dropped the atom on up to ten spots of each face (or of one, where they're alike) and put it at 16 random places in the sheet, all within 2.5 Å of the defect's middle, and relaxed 15 ways through, of which 1 had its minima relaxed in DFT. The minima and tops given here were then relaxed in r²SCAN+rVV10, with every atom free and the cell fixed, the tops by a climbing elastic band. The atom was also dropped into the widest channel in r²SCAN+rVV10 itself. The path is the lowest over all those hops, which may be joined through copies by symmetry. Hops that looked far lower than the highest weren't climbed. No path was tried on which the atom stays behind in place of one of the sheet's, so a lower route may exist.", "lab_check": "The barriers are unchecked, as we found no measured one for a metal's passage through a known opening. Against related measurements, mostly on supported sheets or bulk crystals, r²SCAN+rVV10 missed two of our marks. Taking a top under the free atom's energy plus 0.3 eV as passable, it gave 4 of 5 reported outcomes (3 of them inferred with DFT's help), but not the only one that was blocked, Au at bilayer silica. For K on graphene it gave a binding 46% (0.46 eV) stronger, and a height just over 7% lower, than those on graphite, against marks of 25% and 7%. It met our marks on 6 bond lengths in graphene's holes (1.2% off on average; 4 are EXAFS fits of N-doped carbon powders) and on adatoms' sites and magnetism (5 of 6 right, but not Co's site).", "known_errors": "The search can miss a lower path or minimum. A second one, with other random starts and twice the effort, moved 5 of 58 random cases' barriers by over 0.1 eV: one down by 0.4 eV (53%), and four up by 8 to 14%. Another learned potential led DFT to a barrier over 0.1 eV lower in 2 of 27 (by 4 to 5%), and to such a deeper minimum in 1 of 28 (by 7% of its binding). Cells about twice as large moved 10 barriers by 0.05 eV on average (1.5% of their mean, but 45% of the smallest), and their binding energies by up to 7%, though the cases that depend most on the k-mesh weren't among them. In 4 cases VASP, on the same structures, differed by up to 0.02 eV in the barrier (at most 8%) and up to 0.13 eV in the binding energy (29% of that one).", "definitions": "A minimum counts if the guest has pulled none of the sheet's atoms from its place and lies within 3.3 Å of the defect's axis, or else only where no other was found. A landing is the lowest such one that an atom dropped from that side relaxed into, which can lie within the sheet, or at which the proposed paths stopped at over 0.5 Å from the middle on that side, if the way from there has the same top. A barrier is the path's top over that landing, so it leaves out the energy to get away again afterwards. The binding energy is the free atom's and the empty sheet's, less that of the deepest minimum that counts, which needn't lie on the path. A height is over the sheet's middle plane, as that lies about the atom. The solid metal is hcp Y.", "empty_sheet": {"cell": "C66N4", "unstrained_lattice_constant_A": 2.455, "faces_are_alike": true, "widest_straight_channel_radius_to_the_nuclei_A": 1.92, "buckling_A": 0.3, "cell_moment_muB": {"r²SCAN+rVV10": 0.0, "HSE06+rVV10": 0.0, "rev-vdW-DF2": 0.0, "RPBE": 0.0, "r²SCAN+rVV10 in VASP": 0.0}, "work_function_of_the_upper_face_eV": 4.51, "about": "This is the lowest form that was found from starts near the plain cut. One whose atoms have hopped to other sites could be lower.", "largest_move_as_the_opening_relaxed_A": 0.17}, "free_atom_moment_muB": {"r²SCAN+rVV10": 1.0, "HSE06+rVV10": 1.0, "rev-vdW-DF2": 1.0, "RPBE": 1.0, "r²SCAN+rVV10 in VASP": 1.0}, "outcome": "In r²SCAN+rVV10 the opening holds the atom 6.8 eV more tightly than the perfect sheet does, so getting away costs more than passing.", "energies": {"barrier_from_above_eV": {"r²SCAN+rVV10": 2.43, "HSE06+rVV10": 2.41, "rev-vdW-DF2": 2.35, "RPBE": 2.26, "r²SCAN+rVV10 in VASP": 2.41}, "binding_energy_eV": {"r²SCAN+rVV10": 8.57, "HSE06+rVV10": 8.53, "rev-vdW-DF2": 8.26, "RPBE": 7.26, "r²SCAN+rVV10 in VASP": 8.57}, "top_over_the_free_atom_eV": {"r²SCAN+rVV10": -6.14, "HSE06+rVV10": -6.12, "rev-vdW-DF2": -5.9, "RPBE": -5.0, "r²SCAN+rVV10 in VASP": -6.16}, "deepest_minimum_over_the_solid_metal_eV": {"r²SCAN+rVV10": -4.24}, "top_over_the_solid_metal_eV": {"r²SCAN+rVV10": -1.81}, "deepest_minimum_over_an_adatom_on_the_perfect_sheet_eV": {"r²SCAN+rVV10": -6.83, "HSE06+rVV10": -6.84, "rev-vdW-DF2": -6.56, "RPBE": -6.31}, "top_over_an_adatom_on_the_perfect_sheet_eV": {"r²SCAN+rVV10": -4.39, "HSE06+rVV10": -4.43, "rev-vdW-DF2": -4.21, "RPBE": -4.05}}, "agreement": {"barrier_from_above": "The 4 functionals span 0.17 eV (7% of r²SCAN+rVV10's value), and agree on the sign.", "binding_energy": "The 4 functionals span 1.31 eV (15% of r²SCAN+rVV10's value), and agree on the sign.", "top_over_the_free_atom": "The 4 functionals span 1.14 eV (19% of r²SCAN+rVV10's value), and agree on the sign."}, "rates": {"about": "log₁₀ of the passages a second of an atom at the upper landing, by Arrhenius's law with an assumed, and not calculated, attempt frequency of 10¹³ per second. It leaves out getting away on the far side, and the atom's leaving by easier ways.", "at_100_C": {"r²SCAN+rVV10": -19.8, "HSE06+rVV10": -19.5, "rev-vdW-DF2": -18.7, "RPBE": -17.5, "spread_in_decades": 2.3}, "at_400_C": {"r²SCAN+rVV10": -5.2, "HSE06+rVV10": -5.0, "rev-vdW-DF2": -4.6, "RPBE": -3.9, "spread_in_decades": 1.3}}, "landing_from_above": {"height_A": 1.11, "nearest_neighbours_A": {"N": [2.19, 2.19, 2.2, 2.2], "C": [2.83, 2.83, 2.85, 2.85]}, "guest_hirshfeld_moment_muB": 0.0, "guest_bader_charge_e": 2.05, "largest_move_of_a_sheet_atom_A": 0.35, "cell_moment_muB": {"r²SCAN+rVV10": 0.0, "HSE06+rVV10": 0.0, "rev-vdW-DF2": 0.0, "RPBE": 0.0, "r²SCAN+rVV10 in VASP": 0.0}, "work_function_of_the_upper_face_eV": 2.71}, "top_of_the_path": {"height_A": -0.05, "nearest_neighbours_A": {"N": [2.13, 2.13, 2.16, 2.16], "C": [2.62, 2.62, 2.71, 2.71]}, "guest_hirshfeld_moment_muB": 0.0, "guest_bader_charge_e": 2.17, "largest_move_of_a_sheet_atom_A": 0.62, "cell_moment_muB": {"r²SCAN+rVV10": 0.0, "HSE06+rVV10": 0.0, "rev-vdW-DF2": 0.0, "RPBE": 0.0, "r²SCAN+rVV10 in VASP": 0.0}, "work_function_of_the_upper_face_eV": 3.75, "energy_of_bending_the_sheet_alone_eV": 1.91}, "path": {"about": "From above to below, in r²SCAN+rVV10, without the finer mesh. Energies count from the landing from above, and the images' include the smearing's entropy.", "steps": [{"minimum_eV": 0.0, "height_A": 1.11, "nearest_neighbours_A": {"N": [2.19, 2.19, 2.2, 2.2], "C": [2.83, 2.83, 2.85, 2.85]}}, {"hop": "climbed", "top_eV": 2.43, "images_height_A": [1.11, 1.01, -0.05, -0.94, -1.08, -1.11], "images_eV": [0.0, 0.15, 2.43, 0.33, 0.04, 0.0], "images_cell_moment_muB": [0, 0, 0, 0, 0, 0]}, {"minimum_eV": 0.0, "height_A": -1.11, "nearest_neighbours_A": {"N": [2.19, 2.19, 2.2, 2.2], "C": [2.83, 2.83, 2.85, 2.85]}}], "crosses_this_far_from_the_axis_A": 0.0}, "structures": {"about": "Cartesian positions in Å, from r²SCAN+rVV10, of the guest and of 24 of the sheet's atoms about its way.", "cell": [[14.728, 0.0, 0.0], [-7.364, 12.755, 0.0], [0.0, 0.0, 14.0]], "empty": ["C -1.75 2.47 -0.07", "N -0.57 1.83 -0.15", "C -1.82 3.90 -0.04", "C 1.82 -3.90 0.04", "N 0.57 -1.83 0.15", "C 1.75 -2.47 0.06", "N 1.87 0.43 -0.15", "C 3.02 -0.27 -0.07", "C 0.58 2.49 -0.12", "C 1.87 1.75 -0.12", "C -0.60 4.62 -0.04", "C 0.62 3.91 -0.06", "C 2.99 -1.72 0.00", "C 4.29 0.38 -0.04", "C 3.08 2.50 -0.06", "C 4.30 1.79 -0.04", "C -4.29 -0.38 0.04", "C -3.08 -2.50 0.06", "C -3.02 0.27 0.06", "N -1.87 -0.43 0.15", "C -2.99 1.72 0.00", "C -0.62 -3.91 0.06", "C -1.87 -1.75 0.12", "C -0.58 -2.49 0.12"], "landing_from_above": ["Y -0.01 -0.02 1.22", "C -1.77 2.48 0.08", "N -0.56 1.85 0.20", "C -1.82 3.90 0.01", "C 1.82 -3.90 -0.01", "N 0.56 -1.85 0.15", "C 1.77 -2.48 0.06", "N 1.88 0.43 0.20", "C 3.03 -0.30 0.09", "C 0.63 2.53 0.12", "C 1.87 1.81 0.12", "C -0.60 4.63 0.01", "C 0.64 3.93 0.04", "C 3.00 -1.73 0.07", "C 4.29 0.37 0.02", "C 3.09 2.52 0.04", "C 4.31 1.79 0.01", "C -4.29 -0.37 -0.01", "C -3.09 -2.52 0.00", "C -3.03 0.30 0.06", "N -1.88 -0.43 0.15", "C -3.00 1.73 0.06", "C -0.64 -3.93 0.00", "C -1.87 -1.81 0.07", "C -0.63 -2.53 0.07"], "top_of_the_path": ["Y 0.01 0.03 -0.08", "C -1.82 2.52 -0.33", "N -0.66 1.94 -0.75", "C -1.84 3.92 -0.21", "C 1.84 -3.91 0.20", "N 0.64 -1.91 0.64", "C 1.81 -2.50 0.27", "N 2.01 0.40 -0.75", "C 3.09 -0.32 -0.32", "C 0.61 2.53 -0.59", "C 1.89 1.79 -0.59", "C -0.61 4.63 -0.26", "C 0.63 3.93 -0.35", "C 3.01 -1.74 -0.02", "C 4.32 0.36 -0.21", "C 3.08 2.51 -0.35", "C 4.31 1.79 -0.26", "C -4.31 -0.37 0.20", "C -3.08 -2.52 0.35", "C -3.07 0.31 0.27", "N -1.97 -0.41 0.64", "C -3.01 1.74 -0.02", "C -0.64 -3.93 0.35", "C -1.89 -1.80 0.54", "C -0.61 -2.53 0.54"]}, "run_times": ["relaxation with r²SCAN+rVV10 in our DFT code (2 atoms): 4 s on 8 vCPUs (AMD EPYC).", "starting structures, relaxed by the learned potential PET-MAD-S 1.6 (70 atoms): 80 s on 4 vCPUs (AMD EPYC).", "r²SCAN+rVV10 relaxations in our DFT code, with searches for lower electronic states, 7 runs (70 to 71 atoms): 123 to 331 s each on 16 vCPUs (AMD EPYC).", "a search for resting places and paths, by the learned potential PET-MAD-S 1.6 (71 atoms): 292 s on 8 vCPUs (Intel Xeon).", "r²SCAN+rVV10 climbing elastic band in our DFT code, with a search for lower electronic states at its top, 2 runs (71 atoms): 245 to 464 s each on 16 vCPUs (AMD EPYC).", "single points in our DFT code, with searches for lower electronic states, by r²SCAN+rVV10, rev-vdW-DF2, RPBE, 4 runs (1 to 71 atoms): 99 to 680 s each on 16 vCPUs (AMD EPYC, Intel Xeon).", "HSE06+rVV10 single point in our DFT code, started from r²SCAN+rVV10's, with searches for lower electronic states, 4 runs (1 to 71 atoms): 21 to 43 s each on one H200.", "single points in our DFT code, with searches for lower electronic states, by r²SCAN+rVV10 (70 atoms): 162 s on 16 vCPUs (AMD EPYC).", "r²SCAN+rVV10 relaxation of the solid metal in our DFT code (2 atoms): 53 s on 8 vCPUs (AMD EPYC)."]}